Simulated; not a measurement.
{"formula": "Mn4AlSnC2", "space_group": "P-6m2", "property": "Bader charges", "method": {"name": "r²SCAN, with Bader's analysis of the density", "program": "our DFT code", "known_error": "In our tests on over 100 crystals, our DFT code's and VASP's mean charges of an element differed by 0.01 e in the median, and by about 0.3 e at most, in perchlorates, where our DFT code's match a calculation with all the electrons."}, "notes": ["Sites are numbered by element in the order of the structure's list, and are given only where an element's atoms differ by 0.05 e or more.", "A Bader charge is not an oxidation state: in a salt it's usually smaller, and in an alloy it also counts how the atoms share the space.", "Our own script averages the atoms' charges, and gives any maximum of the density on a bond between two like atoms of a non-metal or metalloid to those atoms.", "Electrons between the atoms, as in an electride, count as an atom's unless the density has a maximum there.", "The values leave out spin–orbit coupling.", "The remaining notes are on the crystal's structure and ground state.", "r²SCAN puts grey tin, the reference for Sn, about 0.1 eV per atom too far below white tin, the metal (against the real difference in Mehl et al., arXiv:2010.07168). So a metal's formation energy can be about 0.1 eV too high for each Sn atom, as our fit to measured intermetallics also finds, with a wide scatter. That changes its energy above the hull only where elemental Sn is a competing phase.", "r²SCAN can give a metal moments that are too large, or that the real one lacks, and can choose the wrong order."], "structure": {"cell": {"a": 2.978, "c": 12.902}, "sites": [["Mn", "2g", 0, 0, 0.32], ["Mn", "2h", "1/3", "2/3", 0.1614], ["Al", "1a", 0, 0, 0], ["Sn", "1d", "1/3", "2/3", 0.5], ["C", "2i", "2/3", "1/3", 0.2403]], "relaxed_in": "r²SCAN", "starting_structure": "a calculated one from the Open Quantum Materials Database"}, "values": {"mean_charges_e": {"Mn": 0.71, "Al": 0.29, "Sn": -0.33, "C": -1.4}, "charges_of_unlike_sites_e": {"Mn1": 0.88, "Mn2": 0.54}, "mean_basin_volumes_Å3": {"Mn": 10.8, "Al": 14.9, "Sn": 21.1, "C": 9.9}}, "ground_state": {"method": "r²SCAN", "program": "our DFT code", "energy_above_hull_meV_per_atom": 105, "magnetic_order": "antiferromagnetic"}, "run_times": {"this_property": ["Our DFT code, r²SCAN single point with Bader charges (16 atoms, 578 k-points, spin-polarised): 51 s on 16 vCPUs (Intel Xeon)."]}}